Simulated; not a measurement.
{"film": "amorphous In–Ga–Zn oxide (In:Ga:Zn = 3:1:2)", "defect": "an oxygen vacancy", "method": "Plane-wave PAW DFT in VASP 6.6.1, with the potentials In_d, Ga_d_GW, Zn, O and H, at 450 eV, in a periodic amorphous cell of about 72 metal atoms, made self-consistent at the one k-point (¼, ¼, ¼). Each run begins with a rough one in PBEsol, which in a charged cell gives a BRMIX warning, as it starts from neutral atoms. Every run is a single point at a structure that r²SCAN relaxed in our DFT code, in a cell that a learned potential had quenched. A defect's structure is a minimum from a search about one site. It needn't be the lowest there, nor its charge the stable one. The cell has one defect for about 100 O, and a uniform background cancels any charge. Its O are matched to the perfect film's by the least movement, which also names any vacant site, and a distance from the defect is from the nearest of that site and its H. r²SCAN and LAK are meta-GGAs, and HSE06 is a screened hybrid. A quadrupole coupling, as NMR sees it, is C_Q = eQV_zz/h, where V_zz is the largest principal value in size of the electric field gradient at the nucleus, with the atoms at rest and no spin. η is that tensor's asymmetry, from 0 to 1, and near 1 the sign of C_Q means little. Q is 2.85783 for ²H, −25.58 for ¹⁷O, 772 for ¹¹⁵In, 107 for ⁷¹Ga and 122 for ⁶⁷Zn, in mb (Pyykkö, Mol. Phys. 116, 1328, 2018), the last good to 8%. The cores are frozen, so their polarisation is left out. The atoms described are any H, any hydroxyl's O, the nearest metal to any H on metal and, where electrons are trapped, the nearby metal or pair of metals whose spheres gain most s electrons in r²SCAN. Beside an H, those must also match the metals that hold the electrons in our DFT code. If that leaves no O or no metal, the most changed one is added, which is that within 4 Å whose 1s level the defect moves most, up or down. In, Ga and Zn count as bonded to O within 2.65, 2.35 and 2.5 Å, and to H within 2.45, 2.2 and 2.25, and H to O within 1.3.", "film's_making": "The film is modelled by 7 cubic, periodic and stoichiometric cells of 168 atoms, with no surface and no hydrogen of their own. A learned potential cooled each from a melt, at 10 K/ps from 1,900 to 700 K, at no pressure. 1 more of this film's cells was dropped for beginning to crystallise. r²SCAN relaxed the cells to zero pressure, though a cube keeps a shear stress of about 1 GPa, and aged them: it put a vacancy (neutral, and +2) or a proton at each O, or a hydride beside each metal atom, relaxed, undid that and relaxed again, and kept any form that was over 0.04 eV lower with no O–O or metal–metal bond. A wider search can still find lower ones. A sputtered or ALD film isn't made so, and its structure may differ.", "known_errors": "Against PySCF's r²SCAN with all electrons in 11 small molecules, the gradients at In, Ga and Zn were on average 10 to 12% too small with the usual potentials, and 2 to 4% with semicore ones, which free the next s and p shells. With either they were about 4% too small at O, and 3% too large at H. In four cells of amorphous InGaZnO₄, semicore potentials raised In's by 10%, Ga's by 9% and Zn's by 4%. No value here is corrected for that. In five defects' cells with the usual potentials, a cutoff of 600 eV or four k-points moved an element's in r²SCAN by under 1% on average. No larger cell was tried, and no second code has repeated a film.", "lab_check": "Against seven measured couplings of Zn, Ga and O in crystalline oxides and hydroxides, r²SCAN's median miss was 20%, which misses our bar of 15%, LAK's 20% and HSE06's 18%. r²SCAN's were 20 to 26% too small at three Ga, 43% at the one Zn, and up to 17% too large at three O. With semicore potentials, which we tried afterwards, its median miss was 18%. We found none at In or H, or in a film.", "series": "Quadrupole couplings: oxygen vacancies in amorphous In–Ga–Zn oxide (In:Ga:Zn = 3:1:2)", "cell": {"name": "cell 5, site 165", "atoms_with_no_defect": "In36 Ga12 Zn24 O96", "side_Å": 13.01, "film's_density_g/cm³": 6.19}, "charge": "0", "metals_about_the_vacant_site_in_the_perfect_film": "InGaZn2", "atoms_within_4_Å_of_the_defect_or_described_below,_by_their_numbers_in_this_cell,_xyz_in_Å": "the vacant site: 0.00 0.00 0.00; In 5: 0.06 -1.31 -0.60; Zn 48: 1.67 0.71 0.33; Zn 64: -0.20 2.11 -1.49; O 139: -0.98 -1.47 2.21; O 121: 0.32 0.62 -2.76; O 147: -1.71 -1.46 -1.89; O 112: -0.95 1.67 2.25; O 100: 1.53 2.46 -0.64; Ga 44: -1.93 0.12 2.31; O 105: -1.93 2.34 -0.49; O 78: 0.11 -3.28 0.40; O 117: 1.90 1.67 2.15; O 164: 1.48 -2.28 -1.97; O 136: -3.17 -0.49 1.06; O 102: 3.43 0.12 -0.23; Ga 43: -3.24 -1.38 -0.63; In 23: 3.10 -1.77 -0.85; Ga 37: -1.82 3.10 1.23; Zn 56: 0.48 1.48 3.56; In 29: -1.35 -0.29 -3.71", "about_this_form": ["In r²SCAN this form's highest filled level lies 0.3 to 0.7 eV under the conduction edge. "], "nuclei": [{"nucleus": "¹⁷O of atom 112", "is": "the most changed O within 4 Å", "neighbours_(and_how_many_O_each_metal_has)": "Ga at 1.84 Å (4 O), Zn at 1.95 Å (4 O), Ga at 1.96 Å (5 O)", "from_the_defect_Å": 2.96, "in_the_perfect_film": "Ga at 1.87 Å (4 O), Zn at 1.99 Å (4 O), Zn at 2.14 Å (4 O), Ga at 2.14 Å (5 O)", "moved_from_there_Å": 0.09, "in_the_perfect_film_in_r²SCAN": {"C_Q_MHz": 3.4, "η": 0.67}, "C_Q_MHz": {"r²SCAN": 6.06, "LAK": 5.73, "HSE06": 6.25}, "η": {"r²SCAN": 0.53, "LAK": 0.56, "HSE06": 0.53}}, {"nucleus": "¹¹⁵In of atom 5", "is": "a metal with a share of the trapped electrons", "neighbours": "O at 2.19, 2.20 and 2.21 Å; nearest metal Zn at 2.75 Å", "from_the_defect_Å": 1.45, "in_the_perfect_film": "O at 2.06, 2.10, 2.12, 2.12 and 2.37 Å; nearest metal Zn at 3.04 Å", "moved_from_there_Å": 0.73, "s_electrons_gained_in_r²SCAN": 0.19, "in_the_perfect_film_in_r²SCAN": {"C_Q_MHz": -171, "η": 0.32}, "C_Q_MHz": {"r²SCAN": -274, "LAK": -286, "HSE06": -295}, "η": {"r²SCAN": 0.54, "LAK": 0.51, "HSE06": 0.53}}], "other_atoms_within_4_Å": {"columns": "the atom (and its neighbours), its distance from the defect in Å, C_Q in MHz in the perfect film in r²SCAN, the same here in r²SCAN, LAK and HSE06, and η here in r²SCAN", "rows": ["Zn 48 (3 O, was 4 O) 1.84 -14.0 9.6 10.2 10.5 0.79", "Zn 64 (4 O, was 5 O) 2.59 -7.7 -12.1 -12.4 -12.7 0.64", "O 139 (In2Ga) 2.83 5.19 4.06 3.78 4.30 0.59", "O 121 (In2Zn) 2.85 5.57 5.55 5.27 5.81 0.64", "O 147 (In2GaZn) 2.93 2.64 3.28 3.14 3.42 0.37", "O 100 (GaZn3) 2.97 -3.87 -4.31 -4.11 -4.46 0.67", "Ga 44 (4 O) 3.02 12.1 -17.7 -17.8 -18.5 0.47", "O 105 (GaZn2, was InGaZn2) 3.08 3.39 4.61 4.42 4.72 0.76", "O 78 (In2Zn2) 3.30 2.65 -1.96 -1.85 -1.99 0.51", "O 117 (GaZn3) 3.32 -2.29 -2.43 -2.29 -2.57 0.41", "O 164 (In2Ga) 3.36 5.91 5.17 4.74 5.45 0.52", "O 136 (In2Ga2) 3.38 3.45 -3.90 -3.76 -4.00 0.74", "O 102 (InZn2) 3.43 3.96 3.24 2.91 3.45 0.28", "Ga 43 (5 O) 3.58 -18.6 -12.5 -12.6 -12.9 0.78", "In 23 (4 O) 3.67 239 265 261 281 0.33", "Ga 37 (5 O) 3.80 32.7 13.3 13.4 13.7 0.69", "Zn 56 (4 O) 3.88 -12.0 -13.9 -14.1 -14.4 0.89", "In 29 (6 O, was 5 O) 3.96 122 139 138 147 0.51"]}, "run_times": ["r²SCAN ground state, with core levels and field gradients, in VASP, 2 runs (167 to 168 atoms): 627 to 715 s each on 16 vCPUs (AMD EPYC).", "LAK ground state, with core levels and field gradients, in VASP (167 atoms): 951 s on 16 vCPUs (AMD EPYC).", "HSE06 ground state, with core levels and field gradients, in VASP (167 atoms): 3,649 s on 16 vCPUs (AMD EPYC)."]}